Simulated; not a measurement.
{"formula": "Hf2Nb4C3As3", "space_group": "C2/c", "property": "Bader charges", "method": {"name": "r²SCAN, with Bader's analysis of the density", "program": "our DFT code", "known_error": "In our tests on over 100 crystals, our DFT code's and VASP's mean charges of an element differed by 0.01 e in the median, and by about 0.3 e at most, in perchlorates, where our DFT code's match a calculation with all the electrons."}, "notes": ["A Bader charge is not an oxidation state: in a salt it's usually smaller, and in an alloy it also counts how the atoms share the space.", "Our own script averages the atoms' charges, and gives any maximum of the density on a bond between two like atoms of a non-metal or metalloid to those atoms.", "Electrons between the atoms, as in an electride, count as an atom's unless the density has a maximum there.", "The values leave out spin–orbit coupling."], "values": {"mean_charges_e": {"Hf": 1.83, "Nb": 1.49, "C": -1.97, "As": -1.23}, "mean_basin_volumes_Å3": {"Hf": 12.1, "Nb": 12.8, "C": 12.8, "As": 21.2}}, "structure": {"cell": {"a": 10.098, "b": 5.839, "c": 12.497, "beta": 105.6}, "sites": [["Hf", "8f", 0.0493, 0.0829, 0.8987], ["Nb", "8f", 0.1144, 0.4167, 0.0935], ["Nb", "8f", 0.2189, 0.4167, 0.4066], ["C", "4c", 0.25, 0.25, 0], ["C", "8f", 0.0826, 0.2477, 0.4999], ["As", "4e", 0, 0.5746, 0.25], ["As", "8f", 0.1712, 0.0884, 0.2498]], "relaxed_in": "r²SCAN", "starting_structure": "a calculated one from the Open Quantum Materials Database"}, "ground_state": {"method": "r²SCAN", "program": "our DFT code", "energy_above_hull_meV_per_atom": 1, "magnetic_order": "none"}, "run_times": {"this_property": ["Our DFT code, r²SCAN single point with Bader charges (24 atoms, 288 k-points): 45 s on 16 vCPUs (Intel Xeon)."]}}